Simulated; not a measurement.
{"formula": "C8H10Br3NO8Pb", "space_group": "P-1", "property": "electric field gradients and quadrupole couplings", "method": {"name": "r²SCAN+rVV10", "program": "dft", "known_error": "In our tests on 74 crystals, 83 quadrupole couplings of various elements lay typically 10% from the measured ones, and within 25% four times in five, though small ones can be far off."}, "notes": ["The gradients are for atoms at rest. Vzz is the tensor's principal value of largest size. A coupling is the size of eQVzz/h, for the isotope's tabulated quadrupole moment Q (Stone, IAEA, INDC(NDS)-0833, 2021). A site's number counts its element's sites in the structure's order.", "Spin–orbit coupling is left out, which can move the gradients at and beside Pb. In our tests it moved some heavy elements' by next to nothing, and Bi's in Bi₂Se₃ by over half.", "We haven't compared a gradient at Pb with measurement, so the known error doesn't cover it.", "Our tests had no ²H, and no ¹⁴N in a molecule. Where water or a CH₃, NH₃ or NH₄ group turns, a measured coupling is an average, and can be far smaller.", "The remaining notes are on the crystal's structure and ground state.", "The gap in r²SCAN+rVV10 is typically 20 to 30% too narrow, by our tests."], "caution": "Some of these results are doubtful; see the notes after them.", "values": {"sites": {"N": {"Vzz_1e21_V_per_m2": -8.7, "asymmetry": 0.3, "isotope": "14N", "quadrupole_coupling_size_MHz": 4.3, "highest_NQR_line_MHz": 3.54}, "H1": {"Vzz_1e21_V_per_m2": 4.19, "asymmetry": 0.09, "isotope": "2H", "quadrupole_coupling_size_MHz": 0.289, "highest_NQR_line_MHz": 0.223}, "H2": {"Vzz_1e21_V_per_m2": 3.54, "asymmetry": 0.1, "isotope": "2H", "quadrupole_coupling_size_MHz": 0.245, "highest_NQR_line_MHz": 0.19}, "H3": {"Vzz_1e21_V_per_m2": 3.31, "asymmetry": 0.12, "isotope": "2H", "quadrupole_coupling_size_MHz": 0.229, "highest_NQR_line_MHz": 0.178}, "H4": {"Vzz_1e21_V_per_m2": 4.13, "asymmetry": 0.09, "isotope": "2H", "quadrupole_coupling_size_MHz": 0.286, "highest_NQR_line_MHz": 0.22}, "H5": {"Vzz_1e21_V_per_m2": 3.57, "asymmetry": 0.19, "isotope": "2H", "quadrupole_coupling_size_MHz": 0.246, "highest_NQR_line_MHz": 0.196}, "H6": {"Vzz_1e21_V_per_m2": 3.36, "asymmetry": 0.12, "isotope": "2H", "quadrupole_coupling_size_MHz": 0.232, "highest_NQR_line_MHz": 0.181}, "H7": {"Vzz_1e21_V_per_m2": 3.55, "asymmetry": 0.19, "isotope": "2H", "quadrupole_coupling_size_MHz": 0.245, "highest_NQR_line_MHz": 0.196}, "H8": {"Vzz_1e21_V_per_m2": 3.13, "asymmetry": 0.14, "isotope": "2H", "quadrupole_coupling_size_MHz": 0.217, "highest_NQR_line_MHz": 0.17}, "H9": {"Vzz_1e21_V_per_m2": 3.14, "asymmetry": 0.14, "isotope": "2H", "quadrupole_coupling_size_MHz": 0.217, "highest_NQR_line_MHz": 0.17}, "H10": {"Vzz_1e21_V_per_m2": 3.69, "asymmetry": 0.12, "isotope": "2H", "quadrupole_coupling_size_MHz": 0.255, "highest_NQR_line_MHz": 0.199}, "Pb": {"Vzz_1e21_V_per_m2": -22.2, "asymmetry": 0.33}, "C1": {"Vzz_1e21_V_per_m2": 3.7, "asymmetry": 0.21}, "C2": {"Vzz_1e21_V_per_m2": 1.63, "asymmetry": 0.07}, "C3": {"Vzz_1e21_V_per_m2": 3.22, "asymmetry": 0.34}, "C4": {"Vzz_1e21_V_per_m2": 1.89, "asymmetry": 0.78}, "C5": {"Vzz_1e21_V_per_m2": 3.33, "asymmetry": 0.35}, "C6": {"Vzz_1e21_V_per_m2": 2.83, "asymmetry": 0.45}, "C7": {"Vzz_1e21_V_per_m2": 1.57, "asymmetry": 0.11}, "C8": {"Vzz_1e21_V_per_m2": 3.77, "asymmetry": 0.18}, "O1": {"Vzz_1e21_V_per_m2": -13.2, "asymmetry": 0.92, "isotope": "17O", "quadrupole_coupling_size_MHz": 8.17, "highest_NQR_line_MHz": 2.19}, "O2": {"Vzz_1e21_V_per_m2": -11.6, "asymmetry": 0.52, "isotope": "17O", "quadrupole_coupling_size_MHz": 7.19, "highest_NQR_line_MHz": 2.06}, "O3": {"Vzz_1e21_V_per_m2": -9.48, "asymmetry": 0.95, "isotope": "17O", "quadrupole_coupling_size_MHz": 5.87, "highest_NQR_line_MHz": 1.56}, "O4": {"Vzz_1e21_V_per_m2": -12.2, "asymmetry": 0.82, "isotope": "17O", "quadrupole_coupling_size_MHz": 7.54, "highest_NQR_line_MHz": 2.06}, "O5": {"Vzz_1e21_V_per_m2": -13.6, "asymmetry": 0.8, "isotope": "17O", "quadrupole_coupling_size_MHz": 8.42, "highest_NQR_line_MHz": 2.3}, "O6": {"Vzz_1e21_V_per_m2": -11.3, "asymmetry": 0.57, "isotope": "17O", "quadrupole_coupling_size_MHz": 7.0, "highest_NQR_line_MHz": 1.99}, "O7": {"Vzz_1e21_V_per_m2": -10.4, "asymmetry": 0.72, "isotope": "17O", "quadrupole_coupling_size_MHz": 6.42, "highest_NQR_line_MHz": 1.78}, "O8": {"Vzz_1e21_V_per_m2": -14.3, "asymmetry": 0.69, "isotope": "17O", "quadrupole_coupling_size_MHz": 8.85, "highest_NQR_line_MHz": 2.46}, "Br1": {"Vzz_1e21_V_per_m2": 75.6, "asymmetry": 0.06, "Vzz_axis": "towards a neighbouring C", "isotope": "79Br", "quadrupole_coupling_size_MHz": 565, "highest_NQR_line_MHz": 282}, "Br2": {"Vzz_1e21_V_per_m2": 75.2, "asymmetry": 0.06, "Vzz_axis": "towards a neighbouring C", "isotope": "79Br", "quadrupole_coupling_size_MHz": 561, "highest_NQR_line_MHz": 281}, "Br3": {"Vzz_1e21_V_per_m2": 78.4, "asymmetry": 0.06, "Vzz_axis": "towards a neighbouring C", "isotope": "79Br", "quadrupole_coupling_size_MHz": 586, "highest_NQR_line_MHz": 293}}}, "structure": {"cell": {"a": 7.385, "b": 9.079, "c": 12.404, "alpha": 70.18, "beta": 73.21, "gamma": 67.13}, "sites": [["N", "2i", 0.2359, 0.0132, 0.0869], ["H", "2i", 0.0504, 0.3275, 0.2369], ["H", "2i", 0.1511, 0.6888, 0.7695], ["H", "2i", 0.166, 0.7051, 0.5962], ["H", "2i", 0.1475, -0.0072, 0.3282], ["H", "2i", 0.1362, 0.1061, 0.1219], ["H", "2i", 0.2655, 0.7907, 0.4725], ["H", "2i", 0.2764, 0.9004, 0.1431], ["H", "2i", 0.3114, 0.0559, 0.3276], ["H", "2i", 0.3056, 0.3856, 0.6746], ["H", "2i", 0.4839, 0.7563, 0.3098], ["Pb", "2i", 0.355, 0.4549, 0.4096], ["C", "2i", 0.0041, 0.6828, 0.2862], ["C", "2i", 0.1247, 0.1681, 0.7889], ["C", "2i", 0.1275, 0.1618, 0.9014], ["C", "2i", 0.237, 0.02, 0.976], ["C", "2i", 0.2402, 0.0315, 0.7455], ["C", "2i", 0.3536, 0.8855, 0.9265], ["C", "2i", 0.3567, 0.8893, 0.8134], ["C", "2i", 0.4884, 0.7485, 0.7597], ["O", "2i", 0.03, 0.745, 0.7354], ["O", "2i", 0.0638, 0.4317, 0.652], ["O", "2i", 0.1745, 0.6885, 0.2821], ["O", "2i", 0.27, 0.6828, 0.5279], ["O", "2i", 0.2806, 0.9525, 0.3458], ["O", "2i", 0.3401, 0.2484, 0.2941], ["O", "2i", 0.4177, 0.64, 0.7642], ["O", "2i", 0.4443, 0.3613, 0.6823], ["Br", "2i", 0.026, 0.6471, 0.0434], ["Br", "2i", 0.2426, 0.0445, 0.5884], ["Br", "2i", 0.489, 0.3066, 0.9803]], "relaxed_in": "r²SCAN+rVV10", "starting_structure": "a measured one from the Crystallography Open Database"}, "ground_state": {"method": "r²SCAN+rVV10", "program": "dft", "energy_above_hull_meV_per_atom": 199, "magnetic_order": "none"}, "notes_on_the_results": {"notes": ["By Löwdin's projections, Br1's p orbital along the axis of Vzz holds 1.20 electrons, and the two across it 1.93 each on average; Br2's p orbital along the axis of Vzz holds 1.20 electrons, and the two across it 1.93 each on average; Br3's p orbital along the axis of Vzz holds 1.17 electrons, and the two across it 1.93 each on average. These counts move charge from anions to cations, so they compare only between sites with like neighbours, and to about 0.03 electron. In our tests such counts followed large changes of a gradient, but not always those of about 10%.", "Where the asymmetry is near 1, Vzz's sign and axis say little.", "The remaining notes are on the crystal's structure and ground state.", "Its volume ends 6% smaller than in the measured structure from which it began. The calculation leaves out thermal and zero-point expansion."]}, "run_times": {"this_property": ["r²SCAN+rVV10 single point with electric field gradients (62 atoms, 60 k-points): 38 s on 16 vCPUs (AMD EPYC).", "r²SCAN+rVV10 single point (62 atoms, 60 k-points): 60 s on 16 vCPUs (AMD EPYC).", "Together these used 26 vCPU-minutes."]}}